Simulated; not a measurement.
{"formula": "Y3AsSe6", "space_group": "Cmc2_1", "property": "Bader charges", "method": {"name": "r²SCAN+rVV10, with Bader's analysis of the density", "program": "our DFT code", "known_error": "In our tests on over 100 crystals, our DFT code's and VASP's mean charges of an element differed by 0.01 e in the median, and by about 0.3 e at most, in perchlorates, where our DFT code's match a calculation with all the electrons."}, "notes": ["Sites are numbered by element in the order of the structure's list, and are given only where an element's atoms differ by 0.05 e or more.", "A Bader charge is not an oxidation state: in a salt it's usually smaller, and in an alloy it also counts how the atoms share the space.", "Our own script averages the atoms' charges, and gives any maximum of the density on a bond between two like atoms of a non-metal or metalloid to those atoms.", "The remaining notes are on the crystal's structure and ground state.", "The gap in r²SCAN+rVV10 is typically 20 to 30% too narrow, by our tests."], "values": {"mean_charges_e": {"Y": 1.96, "As": 0.63, "Se": -1.09}, "charges_of_unlike_sites_e": {"Se1": -0.99, "Se2": -1.13, "Se3": -0.91, "Se4": -1.28}, "mean_basin_volumes_Å3": {"Y": 15.4, "As": 20.8, "Se": 32.2}}, "structure": {"cell": {"a": 11, "b": 13.774, "c": 6.877}, "sites": [["Y", "4a", 0, 0.0953, 0], ["Y", "8b", 0.1812, 0.4008, 0.1063], ["As", "4a", 0, 0.3199, 0.6234], ["Se", "4a", 0, 0.266, 0.2613], ["Se", "4a", 0, 0.4881, 0.8652], ["Se", "8b", 0.1625, 0.2385, 0.8058], ["Se", "8b", 0.1654, 0.0334, 0.3002]], "relaxed_in": "r²SCAN+rVV10", "starting_structure": "a calculated one from the Alexandria database"}, "ground_state": {"method": "r²SCAN+rVV10", "program": "our DFT code", "energy_above_hull_meV_per_atom": 70, "magnetic_order": "none"}, "run_times": {"this_property": ["Our DFT code, r²SCAN+rVV10 single point with Bader charges (20 atoms, 90 k-points): 36 s on 16 vCPUs (Intel Xeon)."]}}